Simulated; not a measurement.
{"formula": "Sr3Ge2As4", "space_group": "P2_1/c", "property": "relaxed structure and formation energy", "method": {"name": "r²SCAN+rVV10", "program": "dft", "known_error": "On compounds with a large volume per atom in our tests, it missed measured formation enthalpies by 0.06 eV per atom and volumes by 1.7% on average. Its competing phases and elements may have used one too. Put on one zero, their energies agreed within 0.13 meV per atom in nine of ten, but about one magnetic run in fifty ended in another state."}, "notes": ["A learned potential took the relaxation's first steps, and DFT finished it. No distortion of lower symmetry was looked for, except any that an order of spins or orbitals brings, so the crystal may be unstable against one.", "The hull is built from a list of measured and predicted phases of these elements, in the same method. Most of those were relaxed by a learned potential and then loosely by DFT, which in a few left the potential's cell as it was.", "A label such as Sr1 counts that element's sites, in the structure's order."], "caution": "Some of these results are doubtful; see the notes after them.", "structure": {"cell": {"a": 7.623, "b": 18.507, "c": 7.465, "beta": 111.85}, "sites": [["Sr", "4e", 0.2187, 0.1847, 0.0119], ["Sr", "4e", 0.2555, 0.0627, 0.5114], ["Sr", "4e", 0.2604, 0.559, 0.5031], ["Ge", "4e", 0.212, 0.6287, 0.0281], ["Ge", "4e", 0.3135, 0.7401, 0.9149], ["As", "4e", 0.0084, 0.5608, 0.7538], ["As", "4e", 0.0411, 0.686, 0.2204], ["As", "4e", 0.4953, 0.5681, 0.2405], ["As", "4e", 0.4995, 0.6982, 0.7233]], "relaxed_in": "r²SCAN+rVV10", "before_relaxation": {"source": "a measured one from the Crystallography Open Database", "space_group": "P2_1/c", "cell": {"a": 7.625, "b": 18.514, "c": 7.47, "beta": 111.76}, "sites": [["Sr", "4e", 0.2167, 0.1842, 0.0114], ["Sr", "4e", 0.2556, 0.0627, 0.5114], ["Sr", "4e", 0.2608, 0.5586, 0.5037], ["Ge", "4e", 0.2123, 0.629, 0.0269], ["Ge", "4e", 0.3147, 0.7399, 0.9145], ["As", "4e", 0.0091, 0.5604, 0.7542], ["As", "4e", 0.0438, 0.6857, 0.2191], ["As", "4e", 0.4947, 0.5695, 0.241], ["As", "4e", 0.4995, 0.6991, 0.7215]]}}, "values": {"formation_energy_eV_per_atom": -0.968, "energy_above_hull_meV_per_atom": 0, "cohesive_energy_eV_per_atom": 3.88, "band_gap_eV": 1.05, "gap_is_direct": false, "least_direct_gap_eV": 1.11, "density_g_per_cm3": 4.81, "volume_Å3_per_atom": 27.15, "magnetic_order": "none", "dimensions_of_bonding": 3, "is_polar": false, "nearest_neighbours_Å": {"Ge–As": 2.41, "Sr–As": 3.1}, "neighbours": {"Sr1 and Sr2": "6 As at 3.10 to 3.31 Å [SrAs₆ octahedron, angles 81 to 100°]", "Sr3": "6 As at 3.11 to 3.23 Å [SrAs₆ octahedron, angles 79 to 101°]", "Ge1": "3 As (1 at 2.41, 1 at 2.43 and 1 at 2.51 Å) and 1 Ge at 2.46 Å [GeAs₃, with angles of 110, 114 and 117°]", "Ge2": "3 As (1 at 2.46, 1 at 2.48 and 1 at 2.49 Å) and 1 Ge at 2.46 Å [GeAs₃, with angles of 111, 112 and 115°]", "As1 and As3": "1 Ge at 2.41 to 2.43 Å and 5 Sr at 3.10 to 3.16 Å", "As2 and As4": "2 Ge at 2.46 to 2.51 Å (94 to 98° apart) and 4 Sr at 3.17 to 3.31 Å"}, "shortest_distances_of_other_pairs_Å": {"Sr–Ge": 3.56}, "lowest_mixture_of_other_formulas": [{"formula": "Sr4GeAs4", "space_group": "P-43n", "share_of_atoms": 0.625, "formation_energy_eV_per_atom": -1.195, "structure_is_from": "the Materials Project"}, {"formula": "SrAs3", "space_group": "C2/m", "share_of_atoms": 0.222, "formation_energy_eV_per_atom": -0.746, "structure_is_from": "the Materials Project"}, {"formula": "Ge", "share_of_atoms": 0.153}], "energy_above_that_mixture_meV_per_atom": -55}, "measured": ["Measured at an unlisted temperature: a = 7.625 Å, b = 18.514 Å, c = 7.470 Å and β = 111.76° (Angewandte Chemie (German Edition) 92, 480, 1980; COD 1528462). The relaxed volume is 0.2% smaller. In the measured cell, the relaxed fractional coordinates put every atom within 0.03 Å of its measured place.", "Measured: volume 27.21 Å³/atom (diffraction)."], "notes_on_the_results": {"notes": ["Through its 6 As, Sr1 shares edges with 8 Sr and 1 Ge, and corners with 4 Sr (Sr–As–Sr 170 to 177°) and 8 Ge. Through their 6 As, Sr2 and Sr3 each share edges with 9 Sr and 2 Ge, and corners with 4 Sr (Sr–As–Sr 170 to 178°) and 4 Ge. Through its 3 As, Ge1 shares edges with 3 Sr, and corners with 8 Sr and 1 Ge (Ge–As–Ge 94°). Through its 3 As, Ge2 shares edges with 2 Sr, and corners with 8 Sr and 3 Ge (Ge–As–Ge 94 to 98°).", "The formation energy is relative to fcc Sr (ferromagnetic in r²SCAN+rVV10, unlike the real metal; the moments lower that metal by about 8 meV per Sr atom), diamond Ge and grey As.", "Another structure of this formula, one built by analogy with a form of Sr₃Si₂As₄, in space group C2/c, lies 11 meV per atom above the crystal.", "The relaxed crystal is itself among the listed phases, one from the Materials Project, and the Materials Project or the COD lists a sample in its space group.", "No moments survive from a start with parallel spins.", "The band gap is indirect, from Γ to a point near k = (0.5, 0.28, −0.5). The least direct gap lies at a point near k = (0.08, 0, −0.09). Here k is in the reciprocal axes of the conventional cell.", "At its size, the gap in r²SCAN+rVV10 is typically 20 to 40% too narrow, by our tests, and can be under half the real one."]}, "run_times": {"relaxation_and_ground_state": ["The learned potential PET-MAD, first guess at the structure, which DFT may not use (36 atoms): 17 s on 4 vCPUs (AMD EPYC).", "r²SCAN+rVV10 single point, 2 runs (36 atoms): 21 s (10 k-points, spin-polarised) and 39 s (48 k-points) on 16 vCPUs (AMD EPYC).", "r²SCAN+rVV10 relaxation (36 atoms, 10 k-points, 6 steps): 25 s on 16 vCPUs (AMD EPYC).", "r²SCAN+rVV10 single point with band energies, 3 runs (36 atoms, 10 k-points): from 22 s (bands at 20 k-points) to 56 s (bands at 38 k-points) on 16 vCPUs (AMD EPYC), summing to 2.0 min.", "Together these used 56 vCPU-minutes."]}}